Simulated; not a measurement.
{"formula": "K2WBr2Cl4", "space_group": "I4/m", "property": "band gap and magnetic moments under pressure", "method": {"name": "r²SCAN+U+rVV10 (U = 3 eV on W), from cells of slightly less and more volume with the shape and atoms relaxed, at 0 K", "program": "dft", "known_error": "In our tests of r²SCAN on nine mostly stiff crystals without moments, the gap's dE/d ln V was on average 1.0 eV from the measured one and its dE/dP 7 meV per GPa, though a soft crystal's error per GPa can be many times that, and those tests say nothing of a magnet's slopes."}, "notes": ["The slopes leave out spin–orbit coupling, which can change them.", "The remaining notes are on the crystal's structure and ground state.", "The magnetic orders were compared without spin–orbit coupling, which is strong on W, and can change which is lowest.", "r²SCAN+U+rVV10 can choose the wrong magnetic order, or give one to a crystal that really has none."], "caution": "Some of these results are doubtful; see the notes after them.", "values": {"gap_slope_with_pressure_meV_per_GPa": -50.7, "gap_slope_with_log_volume_eV": 0.91, "least_direct_gap_slope_with_log_volume_eV": 0.91, "log_moment_slope_with_log_volume": 0.06, "hydrostatic_bulk_modulus_GPa": 18.0}, "structure": {"cell": {"a": 6.79, "c": 10.77}, "sites": [["K", "4d", 0, 0.5, 0.25], ["W", "2a", 0, 0, 0], ["Br", "4e", 0, 0, 0.2412], ["Cl", "8h", 0.184, 0.298, 0]], "relaxed_in": "r²SCAN+U+rVV10 (U = 3 eV on W)", "starting_structure": "a calculated one, made by putting other elements into a structure from the Materials Project or the Crystallography Open Database and relaxing it with the learned potential PET-OMat"}, "ground_state": {"method": "r²SCAN+U+rVV10", "program": "dft", "energy_above_hull_meV_per_atom": 0, "band_gap_eV": 1.75, "band_gap_with_spin_orbit_eV": 1.63, "magnetic_order": "antiferromagnetic"}, "notes_on_the_results": {"notes": ["With 2% less and more volume (steps of 0.02 in ln V), and the shape and atoms relaxed, in the same magnetic order, the pressure changes by +0.39 and −0.33 GPa, which is a bulk modulus of 18.0 GPa. Each 1% of volume changes a by 0.35% and c by 0.30%.", "The r²SCAN+U+rVV10 gap changes by −19 meV when squeezed and by +18 meV when stretched, so dE/d ln V is 0.91 eV and dE/dP is −50.7 meV per GPa.", "The gap stays direct, so the least direct gap has nearly the same slope.", "The integral of the spin density's size, which is 0.26 μB per atom, changes by −0.12% when squeezed and by +0.11% when stretched, so d ln m/d ln V is 0.06.", "A slope of under 1 eV in the volume is within the method's error, so even its sign is unsure.", "The remaining notes are on the crystal's structure and ground state.", "The gap in r²SCAN+U+rVV10 may be too narrow, but a U on Mo or W can also open a gap in a crystal that is really a metal."]}, "run_times": {"this_property": ["r²SCAN+U+rVV10 relaxation in a fixed cell, 7 runs (18 atoms, 96 k-points, spin-polarised): from 21 s (3 steps) to 87 s (4 steps) on 16 vCPUs (Intel Xeon), summing to 4.1 min.", "r²SCAN+U+rVV10 single point with band energies, 3 runs (18 atoms, 96 k-points, bands at 23 k-points, spin-polarised): 18 to 36 s each on 16 vCPUs (Intel Xeon), summing to 79 s.", "Together these used 87 vCPU-minutes."]}}